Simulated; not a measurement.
{"formula": "Fr2LiIr(CN)6", "space_group": "Fm-3m", "property": "relaxed structure and formation energy", "method": {"name": "r²SCAN", "program": "dft", "known_error": "On compounds other than oxides and halides in our tests, it missed measured formation enthalpies by 0.06 eV per atom and volumes by 1.6% on average."}, "notes": ["A learned potential took the relaxation's first steps, and DFT finished it. No distortion of lower symmetry was looked for, except any that an order of spins or orbitals brings, so the crystal may be unstable against one.", "The values with spin–orbit coupling rest on a further run, with no atom moved. All the others leave it out.", "The hull is built from a list of measured and predicted phases of these elements, in the same method. Most of those were relaxed by a learned potential and then loosely by DFT, which in a few left the potential's cell as it was.", "Our list of phases has no other structure of this formula, so none was compared.", "Nearly all the compounds of Fr from which the hull is built are copies of like elements' compounds, so a missing competing phase is likelier than usual.", "Francium has no stable isotope, so this crystal is radioactive.", "The gap in r²SCAN is typically 20 to 30% too narrow, by our tests.", "With spin–orbit coupling a gap in r²SCAN is usually too narrow, so it needn't be nearer the real one than the gap without."], "structure": {"cell": {"a": 10.749}, "sites": [["Fr", "8c", 0.25, 0.25, 0.25], ["Li", "4a", 0, 0, 0], ["Ir", "4b", 0.5, 0.5, 0.5], ["C", "24e", 0.3131, 0, 0], ["N", "24e", 0.205, 0, 0]], "relaxed_in": "r²SCAN", "before_relaxation": {"source": "a guess, made by putting other elements into another crystal's structure, with its cell estimated from like compounds, by learned potentials and a fit to DFT's volumes", "space_group": "Fm-3m", "cell": {"a": 10.947}, "sites": [["Fr", "8c", 0.25, 0.25, 0.25], ["Li", "4a", 0, 0, 0], ["Ir", "4b", 0.5, 0.5, 0.5], ["C", "24e", 0.3143, 0, 0], ["N", "24e", 0.2073, 0, 0]]}}, "values": {"formation_energy_eV_per_atom": -0.311, "energy_above_hull_meV_per_atom": 0, "band_gap_eV": 5.72, "gap_is_direct": false, "least_direct_gap_eV": 6.09, "density_g_per_cm3": 4.29, "volume_Å3_per_atom": 19.41, "magnetic_order": "none", "formation_energy_with_spin_orbit_eV_per_atom": -0.309, "band_gap_with_spin_orbit_eV": 5.52, "least_direct_gap_with_spin_orbit_eV": 5.84, "dimensions_of_bonding": 3, "is_polar": false, "nearest_neighbours_Å": {"C–N": 1.16, "Ir–C": 2.01, "Li–N": 2.2, "Fr–N": 3.83}, "neighbours": {"Fr": "12 N at 3.83 Å and 12 C at 3.86 Å", "Li": "6 N at 2.20 Å [LiN₆ octahedron]", "Ir": "6 C at 2.01 Å [IrC₆ octahedron]", "C": "1 N at 1.16 Å, 1 Ir at 2.01 Å (N–C–Ir 180°) and 4 Fr at 3.86 Å", "N": "1 C at 1.16 Å, 1 Li at 2.20 Å and 4 Fr at 3.83 Å"}, "lowest_mixture_of_other_formulas": [{"formula": "Fr2CN2", "space_group": "Immm", "share_of_atoms": 0.312, "formation_energy_eV_per_atom": -0.492, "structure_is_by_analogy": true}, {"formula": "C", "share_of_atoms": 0.281}, {"formula": "N2", "space_group": "Pa-3", "share_of_atoms": 0.188, "formation_energy_eV_per_atom": -0.016, "structure_is_from": "the Materials Project"}, {"formula": "Li2CN2", "space_group": "I4/mmm", "share_of_atoms": 0.156, "formation_energy_eV_per_atom": -0.765, "structure_is_from": "the Materials Project"}, {"formula": "Ir", "share_of_atoms": 0.062}], "energy_above_that_mixture_meV_per_atom": -35}, "notes_on_the_results": {"notes": ["The formation energy is relative to bcc Fr (a calculated form, as the solid has never been made), bcc Li, fcc Ir, graphite and N₂ molecules.", "The relaxed crystal is itself among the listed phases, one built by analogy with a form of Cs₂LiIrC₆N₆.", "No moments survive from a start with parallel spins.", "The band gap is indirect, from X to Γ. The least direct gap lies at a point near k = (0.67, 0, 0). Here k is in the reciprocal axes of the conventional cell."]}, "run_times": {"relaxation_and_ground_state": ["The learned potential PET-MAD, first guess at the structure, which DFT may not use (16 atoms): 11 s on 4 vCPUs (AMD EPYC).", "r²SCAN single point, 3 runs (16 atoms): from 8 s (3×3×3 k-mesh) to 25 s (3×3×3 k-mesh, spin-polarised) on 4 vCPUs (Intel Xeon), summing to 46 s.", "r²SCAN relaxation (16 atoms, 3×3×3 k-mesh, 4 steps): 44 s on 4 vCPUs (Intel Xeon).", "r²SCAN single point with band energies, 2 runs (16 atoms, 3×3×3 k-mesh): 15 s (bands at 14 k-points) and 19 s (bands at 21 k-points) on 4 vCPUs (Intel Xeon).", "r²SCAN+SOC single point with band energies, 2 runs (16 atoms, 3×3×3 k-mesh): 40 s (bands at 9 k-points) and 1.7 min (with a search for the band edges over many further k-points) on 16 vCPUs (Intel Xeon).", "Together these used 47 vCPU-minutes."]}}